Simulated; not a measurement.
{"formula": "MgV3(P2O7)2", "space_group": "P2_1/c", "property": "magnetic ground state among collinear orders", "method": {"name": "r²SCAN+U (U = 1 eV on V)", "program": "dft", "known_error": "On oxides and halides with a U in our tests, it told rightly whether a magnet has a net moment or is an antiferromagnet in 158 of 184, missed measured ordered moments by 0.3 μB on average, and gave an order to 10 of 11 that really have none. Its competing phases and elements may have used any of our builds. Put on one zero, their energies agreed within 0.13 meV per atom in nine of ten, but about one magnetic run in fifty ended in another state."}, "notes": ["The moments are spins alone, and a site's is that within a sphere whose radius is about 0.4 of its atom's shortest bond.", "A label such as V1 counts that element's sites, in the structure's order.", "In our tests on oxides, the gap in r²SCAN with a U missed measured ones by 0.5 eV on average, and was about as often too wide as too narrow."], "caution": "Some of these results are doubtful; see the notes after them.", "structure": {"cell": {"a": 7.234, "b": 7.388, "c": 9.718, "beta": 112.12}, "sites": [["Mg", "2a", 0, 0, 0], ["V", "2b", 0.5, 0, 0], ["V", "4e", 0.3203, 0.1373, 0.4849], ["P", "4e", 0.0806, 0.0887, 0.6986], ["P", "4e", 0.3567, 0.7046, 0.1822], ["O", "4e", 0.1328, 0.5507, 0.8283], ["O", "4e", 0.1246, 0.2355, 0.6053], ["O", "4e", 0.1538, 0.6, 0.1544], ["O", "4e", 0.2025, 0.1127, 0.8677], ["O", "4e", 0.2942, 0.6173, 0.5987], ["O", "4e", 0.471, 0.5867, 0.1134], ["O", "4e", 0.461, 0.7141, 0.3496]], "relaxed_in": "r²SCAN+U (U = 1 eV on V)", "starting_structure": "a calculated one from the Materials Project"}, "values": {"magnetic_order": "antiferromagnetic", "kind_of_order_is_decided_in_this_method": true, "net_moment_μB_per_formula_unit": 0.0, "site_moments_μB": {"V1": [2.22, -2.22], "V2": [2.23, -2.23]}, "list_of_orders": [{"order": "the ground state's order (spins opposed in all of the V1–V2 pairs at 3.05 Å, all of the V2–V2 pairs at 3.24 Å, half of the V1–V2 pairs at 4.75 Å, none of the V2–V2 pairs at 5.10 Å and half at 5.14 Å)", "energy_meV_per_magnetic_atom": -63}, {"order": "spins opposed in all of the V1–V2 pairs at 3.05 Å, all of the V2–V2 pairs at 3.24 Å, half of the V1–V2 pairs at 4.75 Å, all of the V2–V2 pairs at 5.10 Å and half at 5.14 Å", "energy_meV_per_magnetic_atom": -63}, {"order": "spins opposed in all of the V1–V2 pairs at 3.05 Å, none of the V2–V2 pairs at 3.24 Å, all of the V1–V2 pairs at 4.75 Å, none of the V2–V2 pairs at 5.10 Å and none at 5.14 Å", "energy_meV_per_magnetic_atom": -57}, {"order": "parallel spins", "energy_meV_per_magnetic_atom": 0}]}, "ground_state": {"method": "r²SCAN+U", "program": "dft", "energy_above_hull_meV_per_atom": 56}, "notes_on_the_results": {"notes": ["By their coarse meshes of k-points, the list's energies can be several meV off.", "Spins are opposed in all of the V1–V2 pairs at 2.96 Å and in all of the V2–V2 pairs at 3.22 Å.", "This is the lowest state found from 21 collinear starts. The list's distances and energies, per V, are from rougher runs with fewer k-points, on the structure relaxed from parallel spins. With the two compared states relaxed and with the full k-points, this state lies 78 meV per V below parallel spins. The list leaves out further states, from −57 up."]}}